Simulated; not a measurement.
{"formula": "Mg2NiRhSb2", "space_group": "Ibam", "property": "optical response and colour of a metal", "method": {"name": "r²SCAN", "program": "dft", "known_error": "In our tests on 21 metals, its reflectance near 633 nm missed the measured one by 4 percentage points in the median, but by 19 to 28 in copper, TiN and AuAl₂, and in an earlier test by 38 in VN."}, "notes": ["The spectrum is that of independent particles, without local fields or spin–orbit coupling. The free electrons' damping isn't calculated, but taken as 0.1 eV. The transitions between bands are smeared by 0.1 eV, and their lifetimes, which would smooth peaks and dips, are left out.", "A reflectance is a flat surface's at normal incidence, and the colour is that of its mirror reflection in daylight. They and ε are means over polarisations. The film is free-standing and has that mean ε, and the sunlight is AM1.5G. The sphere is far smaller than the wavelength, and a value for a range is a mean over photon energy. The dip is the lowest clear local minimum from 390 to 750 nm, and its place is only rough.", "The lowest plasmon is taken as the first energy at which ε₁ rises through zero with an ε₂ under 2, or under 5 if that zero is sharp. The strongest peak of energy loss can lie far higher. Over 8 eV ε₁ often grazes zero, so the plasmon can be many eV wide, and another zero could have counted. Its energy hasn't been tested against measurement."], "structure": {"cell": {"a": 6.086, "b": 12.412, "c": 6.004}, "sites": [["Mg", "8j", 0.2443, 0.3607, 0], ["Ni", "4a", 0, 0, 0.25], ["Rh", "4b", 0.5, 0, 0.25], ["Sb", "8j", 0.2349, 0.1272, 0]], "relaxed_in": "r²SCAN", "starting_structure": "a calculated one from the Alexandria database"}, "values": {"unscreened_plasma_energy_of_free_electrons_eV": 3.52, "least_unscreened_plasma_energy_over_polarisations_eV": 3.05, "polarisation_of_plasmon_and_onset": "along a", "lowest_plasmon_eV": 16.08, "interband_onset_eV": null, "reflectance_percent": {"450 nm": 35, "550 nm": 32, "633 nm": 31, "650 nm": 31}, "permittivity_at_633_nm": {"ε1": 3.4, "ε2": 8.4}, "dip_in_reflectance": {"wavelength_nm": 500, "reflectance_percent": 31}, "interband_ε2": {"0.5 eV": 47, "0.75 eV": 27, "1 eV": 22, "1.25 eV": 16, "1.5 eV": 9.9, "2 eV": 8.4, "3 eV": 9.8, "5 eV": 7.4}, "colour_CIELAB": {"L*": 63, "a*": 2, "b*": -3, "C*": 4}, "sunlight_absorbed_by_an_opaque_piece_percent": 53, "daylight_through_a_10_nm_film_percent": 48, "width_of_hyperbolic_range_eV": 0.0, "absorption_of_a_small_sphere_in_water_um2_per_um3": {"400 to 700 nm": 14, "700 to 1350 nm": 12}, "mean_interband_ε2_from_800_to_2500_nm": 22}, "ground_state": {"method": "r²SCAN", "program": "dft", "energy_above_hull_meV_per_atom": 56, "magnetic_order": "none"}, "notes_on_the_results": {"notes": ["The free electrons' plasma energy is 3.52 eV (4.2 along a, 3.0 along b and 3.2 along c). The plasmon is given for light polarised along a, where the crystal conducts best. That polarisation's ε₁ first rises through zero at 1.68 eV, but with an ε₂ of 8.6 that is too damped to count as a plasmon. The lowest zero that is sharp, or has little loss, is the plasmon at 16.08 eV.", "Up to 8 eV, the mean ε₂ of the transitions between bands has local peaks of 17 at 3.5 eV and 9.1 at 5.4 eV. For light polarised along a, the ε₂ of the transitions between bands is already over 1 at 0.3 eV, the lowest energy that is looked at, so no onset is given. A clear window, in which it stays under 1 just above the plasmon, is looked for only where the plasmon lies under 5 eV.", "At 633 nm, by axis, ε is 2.6 + 11i along a, 2.4 + 3.0i along b and 5.1 + 12i along c. Depending on the polarisation, it reflects 39% along a, 16% along b and 39% along c, a contrast of 24 points by the unrounded values.", "Between 0.5 and 5 eV, a small sphere of it in water absorbs with its most prominent peak at 4.68 eV, where its cross-section for each volume is 56 μm² per μm³ and ε is −0.05 + 6.8i for the polarisation that absorbs most. The sphere's plasmon needs ε₁ near −3.5 and a small ε₂.", "From 3.65 eV to 4.16 eV, ε₁ is negative for one polarisation and positive for another, and that is the widest of several such stretches. But to count as hyperbolic it has to be larger in size than ε₂ in both, and no such range is 0.05 eV wide. Within that stretch it comes nearest at 3.88 eV, where ε is −1.7 + 11i along a, 2.9 + 15i along b and −1.5 + 12i along c."]}, "run_times": {"this_property": ["r²SCAN single point with independent-particle optics (12 atoms, 245 k-points, 173 bands, k·p interpolation between the k-points): 3.2 min on 4 vCPUs (AMD EPYC)."]}}